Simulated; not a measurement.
{"formula": "CsHf2(AsO4)3", "space_group": "R-3c", "property": "dielectric response", "method": {"name": "r²SCAN perturbation theory, at 0 K", "program": "dft", "known_error": "In our tests against measurements, in r²SCAN, electronic permittivities under 5, in transition metals' compounds, were typically 10% off (4 crystals), and static ones under 20 were 4% off (85, mostly measured at room temperature)."}, "notes": ["The indices and the reflectance, at normal incidence, hold well below the gap and above the vibrations, and the polarisability is by Clausius and Mossotti's relation. A single permittivity is a mean over directions, and the single index and the reflectance follow from the mean electronic permittivity. The principal indices are listed lowest first, and the birefringence is their spread.", "Tensors have x along a and y in the plane of a and b, and a Born tensor is that of the atom at its site's listed position, with a row for each direction of the field. An element's sites are numbered in the structure's order.", "The listed frequencies are harmonic, at Γ and transverse, with each degenerate set given once. Stability away from Γ wasn't calculated.", "The values leave out spin–orbit coupling.", "The remaining notes are on the crystal's structure and ground state.", "The gap in r²SCAN is typically 20 to 30% too narrow, by our tests."], "values": {"static_permittivity": 9.58, "electronic_permittivity": 3.05, "ionic_permittivity": 6.53, "refractive_index": 1.75, "principal_refractive_indices": [1.731, 1.731, 1.778], "birefringence": 0.047, "reflectance_below_the_gap": 0.074, "electronic_polarisability_Å3_per_formula_unit": 28.3, "static_permittivity_tensor": [[9.33, 0, 0], [0, 9.33, 0], [0, 0, 10.1]], "electronic_permittivity_tensor": [[2.99, 0, 0], [0, 2.99, 0], [0, 0, 3.16]], "born_charges_e": [{"site": "Cs", "mean": 1.35, "tensor": [[1.22, -0.02, 0], [0.02, 1.22, 0], [0, 0, 1.61]]}, {"site": "Hf", "mean": 5.7, "tensor": [[5.44, -0.46, 0], [0.46, 5.44, 0], [0, 0, 6.23]]}, {"site": "As", "mean": 4.09, "tensor": [[4.34, 0, 0], [0, 3.89, -0.61], [0, -0.51, 4.04]]}, {"site": "O1", "mean": -2.18, "tensor": [[-1.37, 0.78, 0.46], [0.81, -3.16, -1.17], [0.49, -1.12, -2.02]]}, {"site": "O2", "mean": -1.99, "tensor": [[-1.44, 0.58, 0.64], [0.44, -2.17, -1.04], [0.51, -1.02, -2.34]]}], "infrared_active_frequencies_cm-1": [38, 47, 99, 99, 112, 121, 136, 182, 192, 194, 207, 244, 271, 285, 292, 349, 353, 362, 371, 460, 475, 819, 837, 842, 857, 942, 1002], "permittivity_that_each_adds": [0.0, 0.7, 0.03, 0.01, 0.03, 0.19, 0.14, 1.11, 0.06, 0.1, 1.04, 0.02, 0.95, 0.71, 0.09, 0.1, 0.03, 0.18, 0.0, 0.02, 0.1, 0.5, 0.3, 0.13, 0.0, 0.0, 0.0], "other_optical_frequencies_cm-1": [41, 75, 87, 94, 95, 110, 121, 134, 136, 146, 152, 162, 185, 203, 207, 232, 241, 263, 275, 300, 319, 342, 345, 358, 373, 374, 379, 384, 399, 402, 415, 468, 491, 823, 830, 843, 847, 858, 932, 938, 977, 1006, 1014], "highest_polar_longitudinal_frequency_cm-1": 1003}, "structure": {"cell": {"a": 8.869, "c": 25.742}, "sites": [["Cs", "6b", 0, 0, 0], ["Hf", "12c", 0, 0, 0.1514], ["As", "18e", 0.2763, 0, 0.25], ["O", "36f", 0.0317, 0.1993, 0.8964], ["O", "36f", 0.0751, 0.2136, 0.1995]], "relaxed_in": "r²SCAN", "starting_structure": "a calculated one from the Materials Cloud three-dimensional crystals database, as copied in the data set Massive Atomic Diversity"}, "ground_state": {"method": "r²SCAN", "program": "dft", "energy_above_hull_meV_per_atom": 0, "magnetic_order": "none"}, "notes_on_the_results": {"notes": ["Of the 6.53 that the ions add to the mean permittivity, 1.11 comes from the vibration at 182 cm⁻¹ (kinetic energy 65% O and 26% Hf), 1.04 from that at 207 cm⁻¹ (64% O and 31% Hf) and 0.95 from that at 271 cm⁻¹ (79% O and 14% Hf). The lowest vibration that adds 0.1 or more is at 47 cm⁻¹ (86% Cs), and adds 0.70. The polar vibrations' mean frequency, weighted by what each adds and taken over inverse squares, is 122 cm⁻¹.", "The lowest optical vibration's kinetic energy is 95% Cs, and the highest one's 86% O and 14% As.", "The structure's symmetry forbids piezoelectricity."]}, "run_times": {"this_property": ["r²SCAN DFPT Γ-point phonons, permittivity and Born charges with their ground state (36 atoms, 16 k-points, further k-points of its own for the field's response): 6.5 min on 4 vCPUs (AMD EPYC)."]}}